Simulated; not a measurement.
{"formula": "Y2In", "space_group": "P-62m", "property": "a calculation that gave no result", "of": {"calculation": "magnetocrystalline anisotropy", "settings": {"functional": "r2SCAN", "self-consistent": false}}, "method": {"name": "magnetocrystalline anisotropy, for the crystal as relaxed in r²SCAN", "program": "dft"}, "notes": ["The remaining notes are on the crystal's structure and ground state.", "r²SCAN can give a metal moments that are too large, or that the real one lacks, and can choose the wrong order."], "structure": {"cell": {"a": 8.639, "c": 4.121}, "sites": [["Y", "3f", 0.3972, 0, 0], ["Y", "3g", 0.7335, 0, 0.5], ["In", "1a", 0, 0, 0], ["In", "2d", "1/3", "2/3", 0.5]], "relaxed_in": "r²SCAN", "starting_structure": "a calculated one from the Alexandria database"}, "ground_state": {"method": "r²SCAN", "program": "dft", "energy_above_hull_meV_per_atom": 11, "magnetic_order": "ferromagnetic"}, "notes_on_the_results": {"notes": ["The anisotropy is not settled, since the spins' response to spin–orbit coupling could not be solved.", "The remaining notes are on the crystal's structure and ground state.", "The crystal lies 11 meV per atom above another structure of this formula, a measured one (COD 1539401) in space group P6_3/mmc."]}, "run_times": {"this_calculation": ["r²SCAN single point with force-theorem magnetic anisotropy, stopped by an error (9 atoms, 225 k-points, spin-polarised): 33 s on 16 vCPUs (AMD EPYC)."]}}